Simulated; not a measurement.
{"formula": "BaAgScTe3", "space_group": "Cmcm", "property": "band gap", "method": {"name": "HSE06, without phonons or spin–orbit coupling, but for the values that name the coupling", "program": "dft", "known_error": "In our tests on 80 compounds of Cu or Ag, HSE06 missed the measured gap by 0.35 eV on average, and was usually too narrow."}, "notes": ["The change that spin–orbit coupling makes to the gap is from HSE06 made self-consistent with it.", "Coordinates of k are in the reciprocal axes of the conventional cell."], "caution": "The crystal's structure or ground state is in some doubt; see the notes after the results.", "values": {"band_gap_eV": 1.05, "gap_type": "indirect", "valence_top_at": "Γ", "conduction_bottom_at": "zone-boundary point k = (0, 1, 0)", "least_direct_gap_eV": 1.37, "least_direct_gap_at": "Γ", "band_gap_with_spin_orbit_eV": 0.79, "least_direct_gap_with_spin_orbit_eV": 1.12}, "structure": {"cell": {"a": 4.415, "b": 14.772, "c": 11.149}, "sites": [["Ag", "4c", 0, 0.4648, 0.25], ["Ba", "4c", 0, 0.7575, 0.25], ["Sc", "4a", 0, 0, 0], ["Te", "4c", 0, 0.0768, 0.25], ["Te", "8f", 0, 0.3653, 0.0419]], "relaxed_in": "r²SCAN+rVV10", "starting_structure": "a calculated one, made by putting other elements into a structure from the Materials Project or the Crystallography Open Database and relaxing it with the learned potential PET-OMat"}, "ground_state": {"method": "r²SCAN+rVV10", "program": "dft", "energy_above_hull_meV_per_atom": 21, "band_gap_eV": 0.64, "band_gap_with_spin_orbit_eV": 0.42, "magnetic_order": "none"}, "notes_on_the_results": {"notes": ["The remaining notes are on the crystal's structure and ground state.", "The crystal lies 21 meV per atom above another structure of this formula, one from OQMD in space group Pnma."]}, "run_times": {"this_property": ["HSE06 single point with band energies (12 atoms, 48 k-points, bands at 1 k-point): 17 s on 16 vCPUs (AMD EPYC).", "HSE06 single point, 2 runs (12 atoms): 12 s (12 k-points) and 17 s (48 k-points) on 16 vCPUs (AMD EPYC).", "HSE06+SOC single point (12 atoms, 12 k-points): 62 s on 16 vCPUs (AMD EPYC).", "Together these used 29 vCPU-minutes."]}}